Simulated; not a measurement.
{"material": "amorphous B₄₄Al₃₃Ge₂₃ oxide", "family": "silicate glasses and oxynitrides", "design": {"base": "B", "second": "Al", "second_percent": 33, "third": "Ge", "third_percent": 23, "fourth": null, "fourth_percent": 0, "nitrogen": 0}, "nominal_atomic_percent": {"Al": 12.62, "B": 16.83, "Ge": 8.8, "O": 61.76}, "method": "One cell of this glass, which learned potentials quenched from the melt and DFT then relaxed. One cell's values scatter about the glass's. Springs kept the hot anions from pairing. So fast a quench leaves more disorder than a real glass has, and the composition may really crystallise or unmix. VASP then calculated the cells in r²SCAN+rVV10 at one k-point, without spin. A cell counts as relaxed if no force is over 0.15 eV/Å. A learned potential proposes how the ions follow a strain or a field, and directions in which it slides are pinned. That can leave one cell's modulus a fifth too high. The moduli are Voigt's averages, an upper bound. Neighbours are counted within 1.32 times the cation's usual distance to its three nearest anions, and their means are over the cations. The mean bond length averages each kind of bond's median. The formation energy is from the elements' crystals and molecules, whose runs had their own cutoff and k-meshes, with no correction. The electrons' responses are plain r²SCAN's. The spectrum is of independent electrons on a finer mesh, with the empty bands raised by HSE06's shift. Tauc's line is fitted where α is 30,000 to 200,000 per cm, and no gap is given where it ends well below the cells' lowest transitions. The index is at 633 nm, from ε∞ in a finite field, with that spectrum's dispersion.", "check_against_measurements": {"summary": "Against measurements on dense films and bulk glasses of oxides and oxynitrides, this method's mean error, and its root-mean-square error in a change, were: density 1% low and 5% (45 cases); Young's modulus 18% low and 21% (29 cases); index 1% high and 3% (34 cases); dielectric constant κ 3% low and 37% (76 cases); Tauc gap 13% low and 23% (31 cases, and 1 with no value). Over amorphous materials of all sorts, they were 1% high and 2% for 50 bond lengths, and 1% high and 13% for 53 coordination numbers. No formation energy or thermal conductivity was compared.", "properties": {"density": {"bar": "met", "least_change_taken_as_resolved": "12%"}, "Young's modulus": {"bar": "missed, with an error in a change of 21% (23% among films), against a bar of 11% and 64% for predicting no change", "least_change_taken_as_resolved": "26%"}, "refractive index": {"bar": "missed, with an error in a change of 4.1% among films, against a bar of 3.5% and 19% for predicting no change", "least_change_taken_as_resolved": "7%"}, "dielectric constant κ": {"bar": "missed, with an error in a change of 37% (45% among films), against a bar of 15% and 90% for predicting no change", "least_change_taken_as_resolved": "57%"}, "Tauc gap": {"bar": "missed, with an error in a change of 23%, against a bar of 9% and 39% for predicting no change", "least_change_taken_as_resolved": "26%"}, "mean bond length": {"bar": "missed, with an error in a change of 2.7% among films, against a bar of 2% and 22% for predicting no change", "least_change_taken_as_resolved": "4%"}, "mean coordination number": {"bar": "missed, with an error in a change of 13% (15% among films), against a bar of 10% and 69% for predicting no change", "least_change_taken_as_resolved": "17%"}}}, "atoms_in_the_cell": {"Al": 13, "B": 17, "Ge": 9, "O": 63}, "density_g_per_cm3": 3.174, "youngs_modulus_gpa": 86.832, "mean_coordination": 3.974, "mean_bond_length_angstrom": 1.661, "formation_energy_ev_per_atom": -2.519, "static_dielectric_constant": 7.519, "refractive_index": 1.647, "tauc_gap_ev": 4.618, "bulk_modulus_gpa": 58.936, "shear_modulus_gpa": 34.61, "electronic_dielectric_constant": 2.671, "hse06_gap_between_levels_at_gamma_ev": 4.733, "failures": [], "structure_from_the_learned_potential": {"cubic_cell_side_angstrom": 10.491, "positions_angstrom": {"Al": [[0.97, 7.233, 5.819], [1.481, 8.088, 8.915], [8.325, 2.823, 6.245], [8.806, 5.7, 7.933], [3.701, 2.533, 3.548], [9.455, 8.69, 7.766], [6.08, 5.266, 7.338], [0.491, 0.158, 9.979], [0.561, 2.224, 2.19], [7.938, 10.055, 5.712], [9.267, 2.198, 0.143], [0.43, 9.712, 3.658], [3.481, 5.782, 5.065]], "B": [[4.534, 3.845, 9.316], [8.676, 0.905, 8.289], [9.888, 1.254, 4.505], [9.865, 7.659, 1.817], [5.874, 1.466, 5.228], [1.983, 4.191, 3.317], [5.69, 9.669, 4.579], [7.025, 9.796, 2.518], [2.459, 9.211, 1.413], [0.23, 4.541, 9.715], [10.242, 5.746, 3.518], [3.864, 9.761, 8.606], [9.296, 7.039, 9.859], [5.703, 3.874, 5.481], [2.527, 2.085, 5.947], [1.94, 5.741, 0.311], [6.55, 7.435, 2.692]], "Ge": [[0.906, 4.329, 6.92], [7.028, 4.298, 10.262], [3.903, 6.861, 1.886], [5.041, 8.219, 6.926], [3.117, 8.59, 4.186], [8.326, 4.193, 2.433], [8.37, 6.939, 5.129], [2.849, 1.718, 8.747], [6.364, 2.007, 1.807]], "O": [[9.545, 10.469, 4.889], [7.373, 4.91, 8.667], [6.974, 3.21, 2.955], [2.919, 8.831, 8.307], [7.132, 0.425, 1.744], [3.094, 6.885, 3.548], [5.056, 5.083, 5.579], [1.447, 2.961, 6.024], [3.724, 7.631, 5.774], [7.809, 5.187, 1.065], [5.569, 6.555, 2.271], [8.541, 10.25, 7.486], [0.376, 1.068, 3.512], [6.85, 3.843, 6.197], [3.221, 4.335, 3.955], [9.945, 8.791, 2.566], [5.457, 6.832, 7.781], [3.759, 0.362, 9.409], [9.884, 5.861, 9.418], [7.714, 6.133, 6.512], [5.304, 4.269, 10.426], [4.699, 1.952, 2.212], [7.264, 7.079, 3.805], [7.327, 2.563, 0.308], [8.958, 5.051, 3.78], [5.234, 2.72, 4.899], [0.214, 1.287, 0.814], [2.06, 3.031, 2.564], [0.124, 9.221, 9.016], [3.041, 5.563, 1.178], [1.459, 8.746, 4.954], [1.218, 4.461, 8.586], [2.806, 1.608, 4.717], [8.552, 7.477, 8.743], [9.701, 3.594, 9.753], [10.224, 6.438, 2.288], [1.039, 4.729, 0.377], [9.101, 0.747, 9.587], [4.763, 8.978, 3.75], [1.685, 9.615, 0.431], [5.056, 9.631, 7.938], [8.439, 2.118, 7.803], [2.165, 9.487, 2.794], [6.818, 8.57, 1.961], [9.411, 2.411, 4.92], [3.479, 3.05, 9.67], [1.203, 1.293, 8.831], [0.429, 7.535, 7.404], [3.291, 1.768, 7.028], [9.632, 4.494, 6.799], [6.214, 8.965, 5.764], [1.844, 6.844, 10.042], [5.105, 0.437, 4.894], [0.89, 4.884, 3.599], [9.382, 7.726, 0.517], [3.592, 8.429, 1.216], [7.138, 1.317, 5.686], [7.022, 9.898, 3.904], [8.773, 8.428, 5.997], [10.144, 6.683, 4.727], [9.5, 3.026, 1.899], [4.863, 4.179, 8.068], [1.903, 5.701, 6.025]]}}, "structure_relaxed_by_dft": {"cubic_cell_side_angstrom": 10.474, "positions_angstrom": {"Al": [[0.984, 7.235, 5.823], [1.468, 8.07, 8.918], [8.31, 2.819, 6.213], [8.79, 5.708, 7.91], [3.698, 2.53, 3.546], [9.427, 8.67, 7.739], [6.078, 5.258, 7.317], [0.477, 0.157, 9.956], [0.567, 2.227, 2.177], [7.929, 10.028, 5.695], [9.235, 2.189, 0.16], [0.435, 9.702, 3.672], [3.485, 5.783, 5.051]], "B": [[4.534, 3.846, 9.3], [8.661, 0.904, 8.267], [9.877, 1.267, 4.493], [9.843, 7.663, 1.826], [5.855, 1.457, 5.219], [1.994, 4.19, 3.296], [5.696, 9.637, 4.565], [7.041, 9.772, 2.506], [2.443, 9.19, 1.403], [0.199, 4.529, 9.707], [10.25, 5.748, 3.516], [3.851, 9.748, 8.611], [9.264, 7.037, 9.856], [5.697, 3.874, 5.457], [2.527, 2.073, 5.94], [1.918, 5.714, 0.325], [6.54, 7.412, 2.672]], "Ge": [[0.906, 4.332, 6.903], [7.033, 4.301, 10.239], [3.893, 6.846, 1.87], [5.05, 8.203, 6.929], [3.129, 8.591, 4.183], [8.314, 4.202, 2.446], [8.368, 6.906, 5.1], [2.84, 1.724, 8.739], [6.354, 2.003, 1.807]], "O": [[9.545, 10.466, 4.9], [7.369, 4.902, 8.637], [6.957, 3.214, 2.959], [2.904, 8.814, 8.314], [7.146, 0.431, 1.745], [3.093, 6.881, 3.543], [5.052, 5.086, 5.57], [1.447, 2.955, 6.021], [3.734, 7.632, 5.764], [7.798, 5.194, 1.073], [5.558, 6.532, 2.241], [8.516, 10.228, 7.47], [0.377, 1.07, 3.494], [6.85, 3.842, 6.165], [3.23, 4.332, 3.945], [9.913, 8.786, 2.591], [5.438, 6.809, 7.794], [3.746, 0.37, 9.419], [9.849, 5.852, 9.415], [7.69, 6.137, 6.502], [5.304, 4.292, 10.409], [4.688, 1.937, 2.211], [7.23, 7.054, 3.798], [7.312, 2.561, 0.307], [8.943, 5.069, 3.798], [5.213, 2.714, 4.889], [0.211, 1.29, 0.807], [2.073, 3.023, 2.546], [0.112, 9.21, 8.982], [3.018, 5.53, 1.198], [1.465, 8.749, 4.964], [1.199, 4.439, 8.58], [2.8, 1.594, 4.706], [8.524, 7.468, 8.73], [9.641, 3.59, 9.748], [10.214, 6.434, 2.279], [1.009, 4.702, 0.392], [9.073, 0.746, 9.572], [4.782, 8.946, 3.72], [1.652, 9.582, 0.427], [5.045, 9.617, 7.94], [8.456, 2.12, 7.768], [2.157, 9.464, 2.791], [6.829, 8.548, 1.944], [9.393, 2.432, 4.888], [3.47, 3.06, 9.664], [1.192, 1.291, 8.808], [0.417, 7.489, 7.41], [3.291, 1.745, 7.022], [9.616, 4.51, 6.773], [6.222, 8.946, 5.764], [1.824, 6.823, 10.045], [5.096, 0.418, 4.885], [0.892, 4.867, 3.584], [9.359, 7.736, 0.524], [3.584, 8.417, 1.199], [7.126, 1.316, 5.67], [7.035, 9.873, 3.898], [8.773, 8.405, 5.973], [10.159, 6.684, 4.718], [9.475, 3.017, 1.909], [4.875, 4.148, 8.042], [1.915, 5.698, 6.017]]}}, "run_times": ["melt and quench on the learned potential PET-MAD-S 1.6 (with VASP's single points, to correct its pressure), 6 runs (102 atoms): 5,631 to 7,420 s each on 4 vCPUs (AMD EPYC).", "r²SCAN+rVV10 relaxation in VASP, 6 runs (102 atoms): 604 to 1,532 s each on 16 vCPUs (AMD EPYC, Intel Xeon).", "r²SCAN response to a field in VASP, 4 runs (102 atoms): 1,190 to 1,935 s each on 16 vCPUs (AMD EPYC, Intel Xeon).", "r²SCAN+rVV10 force constants in VASP, 4 runs (102 atoms): 997 to 1,721 s each on 16 vCPUs (AMD EPYC, Intel Xeon).", "r²SCAN+rVV10 elastic constants in VASP, 6 runs (102 atoms): 1,791 to 2,562 s each on 16 vCPUs (AMD EPYC).", "HSE06 levels in VASP, 4 runs (102 atoms): 135 to 311 s each on 16 vCPUs (AMD EPYC).", "r²SCAN optical spectrum in VASP, 4 runs (102 atoms): 526 to 1,022 s each on 16 vCPUs (AMD EPYC)."]}